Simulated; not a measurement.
{"formula": "YSc3Se2", "space_group": "C2/m", "property": "orbital make-up of the electronic states", "method": {"name": "r²SCAN, with Löwdin's projections of the states", "program": "our DFT code", "known_error": "In our tests on 61 crystals, our DFT code and VASP agreed within 0.05 eV on a centre and 1 point on a share nine times in ten, but another choice of orbitals often changes a share by 10 to 60% of itself, and typically moves a centre by 0.1 eV, or by 0.3 for an early metal's d and 0.7 for a metal's p."}, "notes": ["Our DFT code projects the states on free atoms' orbitals, made orthogonal by Löwdin's method, and our own script averages over energy, so counts and shares are approximate.", "A shell's centre is the mean energy of the middle 80% of its filled states, over all its element's atoms, and its marks are the means around their 10% and 90% points. Its count includes its share of the bonds, so a formally empty shell has one too.", "Energies are from the Fermi level, and states are counted down to −17 eV. A shell may have gaps between its marks, so its centre is a mean and needn't be a level. Weight in a distant band can pull a mark far out, and the centre too.", "Densities of states are of both spins, and are converged to about 5%, except beside narrow peaks and in dips. Those at the Fermi level are averaged over about 0.1 eV, so beside a steep edge they take in its tail.", "The rest of the states lies in shells that aren't named, such as most elements' outer s, or in no orbital, as between the atoms. Most metals' empty p shells aren't projected on, so their neighbours' counts and shares take in part of that weight.", "The d shells of Y and Sc are wide enough to take in part of the neighbours' states, so their weight in the filled states and at the Fermi level can be too high.", "These states are calculated without spin–orbit coupling, which would split Se 4p."], "caution": "The crystal's structure or ground state is in some doubt; see the notes after the results.", "structure": {"cell": {"a": 15.007, "b": 3.809, "c": 10.115, "beta": 109.3}, "sites": [["Y", "4i", 0.1215, 0, 0.0428], ["Sc", "4i", 0.0589, 0, 0.4028], ["Sc", "4i", 0.2836, 0, 0.6202], ["Sc", "4i", 0.3725, 0, 0.3293], ["Se", "4i", 0.2301, 0, 0.8497], ["Se", "4i", 0.4843, 0, 0.8215]], "relaxed_in": "r²SCAN", "starting_structure": "a calculated one from the Alexandria database"}, "values": {"filled_shells": {"Y 4d": {"electrons_per_atom": 2.2, "centre_eV": null, "lower_mark_eV": null, "upper_mark_eV": -0.3}, "Sc 3d": {"electrons_per_atom": 1.9, "centre_eV": -1.22, "lower_mark_eV": -4.7, "upper_mark_eV": -0.2}, "Se 4p": {"electrons_per_atom": 4.7, "centre_eV": -4.78, "lower_mark_eV": -6.0, "upper_mark_eV": -3.4}}, "states_at_the_fermi_level_per_eV_per_atom": 0.43, "mean_states_per_eV_per_atom_in_ranges_from_the_fermi_level": {"−1.5 to 0 eV": 0.69, "−0.3 to 0 eV": 0.57, "0 to 0.3 eV": 0.71, "0 to 1.5 eV": 0.87}, "shares_at_the_fermi_level_percent": {"Sc 3d": 68, "Y 4d": 18, "Se 4p": 3, "the rest": 11}, "states_at_the_fermi_level_per_eV_per_atom_of_its_element": {"Y 4d": 0.47, "Sc 3d": 0.58, "Se 4p": 0.036}}, "ground_state": {"method": "r²SCAN", "program": "our DFT code", "energy_above_hull_meV_per_atom": 83, "magnetic_order": "antiferromagnetic", "kind_of_order_is_decided_in_this_method": false}, "notes_on_the_results": {"notes": ["Part of Y 4d lies far down, among the s bands, which pull its lower mark down to −10.4 eV, and can pull its centre too, which comes out at −3.25 eV, so neither is given as a value.", "Within 1.5 eV of the Fermi level the density of states, per eV and atom and averaged over about 0.1 eV, is highest (1.15) at the upper end of that range. Within 1.5 eV of the Fermi level it is lowest (0.30) at the lower end of that range.", "The remaining notes are on the crystal's structure and ground state.", "The magnetic order is undecided, since the lowest states are too close to rank with confidence. Only some starts reach its moments, and DFT often gives such a metal moments that the real one lacks, so this one's may not be real."]}, "run_times": {"this_property": ["Our DFT code, r²SCAN single point with density of states (24 atoms, 100 k-points, 630-point k-mesh for the density of states, spin-polarised): 8.6 min on 16 vCPUs (AMD EPYC).", "Our DFT code, r²SCAN single point with density of states (24 atoms, 384 k-points, 630-point k-mesh for the density of states, spin-polarised): 9.2 min on 32 vCPUs (AMD EPYC).", "Together these used 7.2 vCPU-hours."]}}